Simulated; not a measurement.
{"formula": "SrCaZnAl", "space_group": "F-43m", "property": "optical response and colour of a metal", "method": {"name": "r²SCAN", "program": "dft", "known_error": "In our tests on 21 metals, its reflectance near 633 nm missed the measured one by 4 percentage points in the median, but by 19 to 28 in copper, TiN and AuAl₂, and in an earlier test by 38 in VN."}, "notes": ["The spectrum is that of independent particles, without local fields or spin–orbit coupling. The free electrons' damping isn't calculated, but taken as 0.1 eV. The transitions between bands are smeared by 0.1 eV, and their lifetimes, which would smooth peaks and dips, are left out.", "A reflectance is a flat surface's at normal incidence, and the colour is that of its mirror reflection in daylight. They and ε are means over polarisations. The film is free-standing and has that mean ε, and the sunlight is AM1.5G. The sphere is far smaller than the wavelength, and a value for a range is a mean over photon energy. The dip is the lowest clear local minimum from 390 to 750 nm, and its place is only rough.", "The lowest plasmon is taken as the first energy at which ε₁ rises through zero with an ε₂ under 2, or under 5 if that zero is sharp. The strongest peak of energy loss can lie far higher. Over 8 eV ε₁ often grazes zero, so the plasmon can be many eV wide, and another zero could have counted. Its energy hasn't been tested against measurement."], "values": {"unscreened_plasma_energy_of_free_electrons_eV": 4.94, "lowest_plasmon_eV": 11.13, "interband_onset_eV": null, "reflectance_percent": {"450 nm": 64, "550 nm": 59, "633 nm": 52, "650 nm": 51}, "permittivity_at_633_nm": {"ε1": -1.6, "ε2": 17}, "dip_in_reflectance": {"wavelength_nm": 690, "reflectance_percent": 49}, "interband_ε2": {"0.5 eV": 42, "0.75 eV": 19, "1 eV": 12, "1.25 eV": 12, "1.5 eV": 13, "2 eV": 17, "3 eV": 5.3, "5 eV": 4.7}, "plasmonic_quality_−ε1/ε2_at_633_nm": 0.09, "colour_CIELAB": {"L*": 81, "a*": -3, "b*": -5, "C*": 6}, "sunlight_absorbed_by_an_opaque_piece_percent": 36, "daylight_through_a_10_nm_film_percent": 27, "absorption_of_a_small_sphere_in_water_um2_per_um3": {"400 to 700 nm": 25, "700 to 1350 nm": 9.0}, "mean_interband_ε2_from_800_to_2500_nm": 17}, "structure": {"cell": {"a": 7.634}, "sites": [["Sr", "4a", 0, 0, 0], ["Ca", "4b", 0.5, 0.5, 0.5], ["Zn", "4c", 0.25, 0.25, 0.25], ["Al", "4d", 0.75, 0.75, 0.75]], "relaxed_in": "r²SCAN", "starting_structure": "a calculated one from the Alexandria database"}, "ground_state": {"method": "r²SCAN", "program": "dft", "energy_above_hull_meV_per_atom": 103, "magnetic_order": "none"}, "notes_on_the_results": {"notes": ["With the transitions between bands, the lowest plasmon lies at 11.13 eV, where the mean ε₁ rises through zero and ε₂, with the free electrons' part, is 0.21.", "Up to 8 eV, the mean ε₂ of the transitions between bands has local peaks of 17 at 2.1 eV and 5.8 at 4.8 eV. It is already over 1 at 0.3 eV, the lowest energy that is looked at, so no onset is given. A clear window, in which it stays under 1 just above the plasmon, is looked for only where the plasmon lies under 5 eV.", "Between 0.5 and 5 eV, a small sphere of it in water absorbs with its most prominent peak at 4.56 eV, where its cross-section for each volume is 96 μm² per μm³ and ε is −1.7 + 4.3i. The sphere's plasmon needs ε₁ near −3.5 and a small ε₂."]}, "run_times": {"this_property": ["r²SCAN single point with independent-particle optics (4 atoms, 8×8×8 k-mesh, 59 bands, k·p interpolation between the k-points): 30 s on 4 vCPUs (Intel Xeon)."]}}